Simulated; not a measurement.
{"formula": "Ca2Mg2Bi3", "space_group": "C2/m", "property": "spin–orbit splittings at the band edges", "method": {"name": "r²SCAN with spin–orbit coupling", "program": "dft", "known_error": "In our tests on 11 semiconductors with no atom heavier than tellurium, r²SCAN's split-off energies were typically 5% under the measured ones (in Carrier and Wei, arXiv:cond-mat/0403409), while its gaps are usually too narrow, and its spin splittings have had only one test against measurement (Sakano et al., arXiv:1205.3005)."}, "notes": ["The bands, and so the gap, were made self-consistent with spin–orbit coupling, with no atom moved.", "The crystal has an inversion, which with time reversal keeps every level twofold, so no band's spins are split.", "Coordinates of k are in the reciprocal axes of the conventional cell.", "The remaining notes are on the crystal's structure and ground state.", "The ground state's two gaps alone don't show whether spin–orbit coupling has inverted the bands.", "Without spin–orbit coupling, the gap in r²SCAN+rVV10 of a compound of Pb, Bi or Po can be far wider than the real one, as it is in PbTe and Bi₂Te₃.", "With spin–orbit coupling a gap in r²SCAN+rVV10 is usually too narrow, unless the bands are inverted, so it needn't be nearer the real one than the gap without."], "caution": "Some of these results are doubtful; see the notes after them.", "values": {"r²SCAN_gap_without_the_coupling_eV": 0.41, "r²SCAN_gap_with_the_coupling_eV": 0.1, "valence_top_at": "near k = (0.19, 0, 0.15)", "conduction_bottom_at": "near k = (0.22, 0, 0.19)", "valence_spin_splitting_meV": 0, "valence_spin_splitting_coefficient_α_eV_Å": 0, "conduction_spin_splitting_meV": 0, "conduction_spin_splitting_coefficient_α_eV_Å": 0}, "structure": {"cell": {"a": 16.977, "b": 4.728, "c": 12.895, "beta": 125.4}, "sites": [["Ca", "4i", 0.1077, 0, 0.4586], ["Ca", "4i", 0.2351, 0, 0.828], ["Mg", "4i", 0.0829, 0, 0.1588], ["Mg", "4i", 0.4508, 0, 0.1824], ["Bi", "4i", 0.132, 0, 0.9779], ["Bi", "4i", 0.3408, 0, 0.6773], ["Bi", "4i", 0.4033, 0, 0.3702]], "relaxed_in": "r²SCAN+rVV10", "starting_structure": "a calculated one from the Alexandria database"}, "ground_state": {"method": "r²SCAN+rVV10", "program": "dft", "energy_above_hull_meV_per_atom": 25, "magnetic_order": "none"}, "notes_on_the_results": {"notes": ["In so narrow a gap the coupling may have inverted the bands, which this calculation doesn't check.", "Without the coupling, neither edge is a threefold level that lies clear of the other bands, so no split-off energy is given."]}, "run_times": {"this_property": ["r²SCAN single point (14 atoms, 24 k-points): 14 s on 4 vCPUs (AMD EPYC).", "r²SCAN single point (14 atoms, 108 k-points): 9 s on 16 vCPUs (AMD EPYC).", "r²SCAN single point with band energies, 4 runs (14 atoms, 81 k-points): from 10 s (bands at 20 k-points) to 19 s (bands at 116 k-points) on 16 vCPUs (AMD EPYC), summing to 55 s.", "r²SCAN+SOC single point with band energies (14 atoms, 40 k-points, with a search for the band edges over many further k-points): 59 s on 16 vCPUs (AMD EPYC).", "Together these used 34 vCPU-minutes."]}}